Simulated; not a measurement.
{"formula": "VMn6Ga3", "space_group": "P2_1/m", "property": "plasma frequency and Fermi velocity", "method": {"name": "r²SCAN", "program": "The DFT code and BoltzTraP2 26.3.1", "known_error": "In our tests on 28 metals, its plasma frequencies missed the measured ones by 13% in the median and were mostly too high, most of all in the magnets Fe and FeSn, at 1.7 and 2.6 times the measured."}, "notes": ["BoltzTraP2 interpolated the bands from 1448 irreducible k-points. The sums over the Fermi surface are at 300 K, without spin–orbit coupling. The plasma frequency is Drude's, unscreened. All electrons are taken to have one mean free path λ, which isn't calculated. Correlations that make electrons heavier are left out.", "These are the figures of the magnetic order that is given, and can change much with that order.", "The remaining notes are on the crystal's structure and ground state.", "r²SCAN can give a metal moments that are too large, or that the real one lacks, and can choose the wrong order.", "r²SCAN's large moments on Mn made several metals' volumes over 5% too large in our tests."], "values": {"plasma_frequency_eV": 2.58, "rms_fermi_velocity_1e5_m_per_s": 2.68, "resistivity_times_mean_free_path_1e-16_ohm_m2": 25.2, "lowest_plasma_frequency_eV": 1.95, "highest_plasma_frequency_eV": 2.98, "resistivity_times_mean_free_path_along_best_axis_1e-16_ohm_m2": 18.7, "resistivity_times_mean_free_path_along_worst_axis_1e-16_ohm_m2": 38.0, "spin_polarisation_of_current_percent": 68}, "structure": {"cell": {"a": 7.355, "b": 4.419, "c": 9.349, "beta": 108.7}, "sites": [["V", "2e", 0.0496, 0.25, 0.4013], ["Mn", "2e", 0.1424, 0.25, 0.7005], ["Mn", "2e", 0.3456, 0.25, 0.3077], ["Mn", "2e", 0.5444, 0.25, 0.9093], ["Mn", "2e", 0.7554, 0.25, 0.5081], ["Mn", "2e", 0.849, 0.25, 0.8044], ["Mn", "2e", 0.9425, 0.25, 0.1105], ["Ga", "2e", 0.2344, 0.25, 0.0111], ["Ga", "2e", 0.4467, 0.25, 0.6043], ["Ga", "2e", 0.6533, 0.25, 0.2116]], "relaxed_in": "r²SCAN", "starting_structure": "a calculated one from the Alexandria database"}, "ground_state": {"method": "r²SCAN", "program": "dft", "energy_above_hull_meV_per_atom": 47, "magnetic_order": "ferrimagnetic"}, "notes_on_the_results": {"notes": ["The plasma frequency is 2.98 eV along b, 2.70 at 6° from [10−1] and 1.95 at 21° from [101], with a root mean square of 2.58.", "The resistivity times λ is 18.7 × 10⁻¹⁶ Ω m² along b, 25.6 at 7° from [10−1] and 38.0 at 22° from [101], with a harmonic mean of 25.2.", "The mean plasma frequency is 2.37 eV for the majority spin and 1.03 eV for the minority spin, which add in squares. In these sums the two spins have 0.18 and 0.33 states per eV and atom, with root-mean-square velocities of 4.11 and 1.33 × 10⁵ m/s. With one relaxation time, the current's spin polarisation is 68%, in favour of the majority spin."]}, "run_times": {"this_property": ["r²SCAN single point with band energies, 12 runs (20 atoms, 336 k-points, spin-polarised): from 78 s (bands at 80 k-points) to 3.1 min (bands at 270 k-points) on 16 vCPUs (Intel Xeon), summing to 27 min.", "BoltzTraP2, band interpolation and Boltzmann transport, 4 runs (20 atoms): from 4 s (17 bands, 80 irreducible k-points) to 10 s (18 bands, 1,448 irreducible k-points) on 4 vCPUs (AMD EPYC), summing to 25 s.", "Together these used 7.1 vCPU-hours."]}}